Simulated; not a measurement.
{"subject": "Diffusion of B as an interstitial, or on a site beside an interstitial Si atom, at charge +1, along the Σ19 (331)[1-10] symmetric tilt boundary of Si (diamond)", "series": ["Interstitials diffusing along the Σ19 (331)[1-10] symmetric tilt boundary of Si (diamond), in which the moving element or its charge changes", "Diffusion of B as an interstitial, or on a site beside an interstitial Si atom, at charge +1, along grain boundaries of Si (diamond), in which the boundary changes"], "method": "Plane-wave PAW r²SCAN, at a cutoff of 300 eV, with no spin–orbit coupling, zero-point energy, tunnelling or entropy. The periodic cell has 156 sites and one defect, 10.2 Å from its images. Its size is fixed, as are the atoms at its second boundary, 16.3 Å away. The perfect crystal's cell has 216 sites, and meshes that are about as dense. A learned potential proposed the defect's forms and the hops between them, some of several atoms at once, within about 4.5 Å of the boundary. An optimiser of ours then relaxed on r²SCAN's forces the forms that might be lowest, and the forms and saddles of the lowest routes, aiming at 0.03 eV/Å, on 5 k-points and with a Gaussian smearing of 0.01 eV. Those runs had no spin. Hops in which atoms pass from site to site in a ring round the cell were left out. Each relaxed hop was traced from end to end, in steps that move no atom by more than about 0.7 Å, so a short one may have no points but its ends and its top. No frequencies were calculated. Each energy is a single point on 5 k-points, with a search for lower electronic states, extrapolated from a smearing of 0.01 eV. In the hybrids that search is the program's lighter one. The other methods are such single points on r²SCAN's deciding structures, on 5 k-points, scaled to their own volume of Si: HSE06 (300 eV, lengths × 0.999), DD-PBE0 (300 eV, lengths × 1.0024) and PBEsol (300 eV, lengths × 0.9978). Lengths, charges and moments are r²SCAN's. DD-PBE0 is a dielectric-dependent hybrid, whose share of exact exchange, 0.085, is one over r²SCAN's electronic permittivity of the host. The cell's charge is fixed, on a uniform background, with no correction for its images. Levels are means over the k-points, counted from the perfect crystal's valence edge. One with little share near the defect is the host's. The cell's charge bends the bands, and so shifts them by tenths of an eV or more. A route is a chain of hops that carries B on without end, at least partly along the named direction, and its migration barrier is its highest point over that defect's lowest form. A guest and its vacancy or extra atom travel together, within about half the cell's width, so routes on which they part are left out. Each migration barrier counts from the lowest state in its own cell, so where the boundary binds the mover it can have a higher one than the crystal and still carry more.", "known_errors": "In random cases with a gap, a second search, twice as hard and on another potential, changed the easiest direction's value by 0.14 eV on average (10% of the mean value), and by over 0.1 eV in 2 of 12, and the other direction's by 0.05 eV on average (3% of the mean value), and by over 0.1 eV in 1 of 10. In tests, mostly of metals' grain boundaries, a new search in a cell of about twice the area changed the easiest direction's value by 0.15 eV on average (8% of the mean value), and by over 0.1 eV in 7 of 12, and the other direction's by 0.13 eV on average (6% of the mean value), and by over 0.1 eV in 3 of 11. One ordered boundary or interface at 0 K isn't a real one, which is more disordered and has many routes.", "lab_check": "Too few measurements could be compared to pass or fail our migration barriers in semiconductors. The mean error of r²SCAN was 1.39 eV for 5 activation energies of guests in polycrystalline Si, two of them of one guest (51% of their size, with 4 of ours too low). A dopant's measured one includes the cost of forming the defect that carries it, which a migration barrier doesn't. Counted instead from the dopant on its site, as we did only afterwards, As's two values are 30 and 33% too low.", "clean_boundary": {"method": "r²SCAN", "crystal": "diamond", "sigma": 19, "disorientation_deg": 26.53, "energy_J_m2": 0.342, "excess_volume_A": 0.04, "work_of_separation_J_m2": 3.09, "roomiest_hole_radius_A": 2.69, "roomiest_hole_radius_in_the_bulk_A": 2.36, "repeat_in_coincidence_cells": 1, "found_by": "A search of 798 trials on interatomic potentials, ranked by the learned PET-MAD, varied the grains' slide, the boundary's number of atoms and its repeat, at the crystal's composition. r²SCAN relaxed the lowest candidates, and this is the lowest of those that ended soundly, or the simplest that ties with it."}, "gap_of_the_perfect_crystal_eV": {"r²SCAN": 0.77, "HSE06": 1.13, "DD-PBE0": 0.99, "PBEsol": 0.47}, "in_the_perfect_crystal": [{"defect": "B as an interstitial, or on a site beside an interstitial Si atom", "searched": {"PET-MAD": {"starts": 104, "forms": 11, "paths": 162}, "r²SCAN": {"forms": 10, "paths": 4, "further_tops_looked_at": 15}}, "forms": [{"form": "A", "B": {"neighbours_A": {"Si": [2.02, 2.1, 2.25, 2.25, 2.25]}, "next_atom_beyond_those_A": 3.75, "Voronoi_volume_A3": 14.6, "from_the_nearest_Si_site_A": 0.05, "Bader_charge_e": -1.56}, "Si_atom_farthest_off_a_site": {"neighbours_A": {"B": [2.02]}, "next_atom_beyond_those_A": 2.51, "Voronoi_volume_A3": 14.7, "from_the_nearest_Si_site_A": 1.97}, "B_to_that_A": 2.02, "host_atoms_well_off_their_sites": 1, "levels": {"r²SCAN": {"highest_filled": {"eV": -0.17, "share_near_the_defect": 0.03}, "lowest_empty": {"eV": 0.86, "share_near_the_defect": 0.22}}, "HSE06": {"highest_filled": {"eV": -0.17, "share_near_the_defect": 0.04}, "lowest_empty": {"eV": 1.21, "share_near_the_defect": 0.22}}}, "over_the_lowest_form_eV": {"r²SCAN": 0.0}}, {"form": "B", "B": {"neighbours_A": {"Si": [1.86, 1.86]}, "next_atom_beyond_those_A": 3.12, "Voronoi_volume_A3": 21.3, "from_the_nearest_Si_site_A": 1.17, "Bader_charge_e": -1.3}, "levels": {"r²SCAN": {"highest_filled": {"eV": -0.17, "share_near_the_defect": 0.03}, "lowest_empty": {"eV": 0.77, "share_near_the_defect": 0.38}}}, "over_the_lowest_form_eV": {"r²SCAN": 0.65}}], "main_hops": [{"hop": 1, "between_forms": ["one that isn't listed", "A"], "atoms_that_move_A": [["Si", 1.64], ["B", 1.04]], "B_at_the_top": {"neighbours_A": {"Si": [1.9, 1.95, 2.08]}, "next_atom_beyond_those_A": 3.05, "Voronoi_volume_A3": 18.2, "Bader_charge_e": -1.8}, "levels": {"r²SCAN": {"highest_filled": {"eV": -0.17, "share_near_the_defect": 0.06}, "lowest_empty": {"eV": 0.41, "share_near_the_defect": 0.51}}}, "top_over_the_lowest_form_eV": {"r²SCAN": 0.67}}, {"hop": 2, "between_forms": ["B", "A"], "atoms_that_move_A": [["Si", 1.29], ["B", 1.13], ["Si", 0.89]], "B_at_the_top": {"neighbours_A": {"Si": [1.86, 1.93]}, "next_atom_beyond_those_A": 2.82, "Voronoi_volume_A3": 20.2, "Bader_charge_e": -1.34}, "levels": {"r²SCAN": {"highest_filled": {"eV": -0.17, "share_near_the_defect": 0.06}, "lowest_empty": {"eV": 0.83, "share_near_the_defect": 0.32}}, "HSE06": {"highest_filled": {"eV": -0.17, "share_near_the_defect": 0.06}, "lowest_empty": {"eV": 1.2, "share_near_the_defect": 0.3}}}, "top_over_its_two_ends_eV": {"r²SCAN": [0.09, 0.74]}, "top_over_the_lowest_form_eV": {"r²SCAN": 0.74}}], "lowest_route_in_any_direction": {"hops_in_a_repeat": 8, "repeat_A": 3.85, "highest_hop": 2, "migration_barrier_eV": {"r²SCAN": 0.74, "HSE06": 0.76, "DD-PBE0": 0.82, "PBEsol": 1.13}}}], "at_the_boundary": [{"defect": "B as an interstitial, or on a site beside an interstitial Si atom", "searched": {"PET-MAD": {"starts": 173, "forms": 79, "paths": 616}, "r²SCAN": {"forms": 38, "paths": 20, "further_tops_looked_at": 95}}, "forms": [{"form": "A", "B": {"height_A": 1.25, "neighbours_A": {"Si": [2.02, 2.07, 2.18, 2.21, 2.33]}, "next_atom_beyond_those_A": 3.55, "Voronoi_volume_A3": 14.5, "from_the_nearest_Si_site_A": 0.12}, "Si_atom_farthest_off_a_site": {"height_A": 0.59, "neighbours_A": {"B": [2.02]}, "next_atom_beyond_those_A": 2.48, "Voronoi_volume_A3": 18.1, "from_the_nearest_Si_site_A": 1.9}, "B_to_that_A": 2.02, "host_atoms_well_off_their_sites": 1, "levels": {"r²SCAN": {"highest_filled": {"eV": -0.29, "share_near_the_defect": 0.01}, "lowest_empty": {"eV": 0.61, "share_near_the_defect": 0.41}}, "HSE06": {"highest_filled": {"eV": -0.28, "share_near_the_defect": 0.01}, "lowest_empty": {"eV": 0.96, "share_near_the_defect": 0.41}}}, "over_the_lowest_form_eV": {"r²SCAN": 0.0}}, {"form": "B", "B": {"height_A": 1.62, "neighbours_A": {"Si": [2.02, 2.09, 2.13, 2.17, 2.26]}, "next_atom_beyond_those_A": 3.31, "Voronoi_volume_A3": 13.6, "from_the_nearest_Si_site_A": 0.04}, "Si_atom_farthest_off_a_site": {"height_A": 1.79, "neighbours_A": {"B": [2.02]}, "next_atom_beyond_those_A": 2.46, "Voronoi_volume_A3": 14.4, "from_the_nearest_Si_site_A": 2.01}, "B_to_that_A": 2.02, "host_atoms_well_off_their_sites": 1, "levels": {"r²SCAN": {"highest_filled": {"eV": -0.27, "share_near_the_defect": 0.14}, "lowest_empty": {"eV": 0.75, "share_near_the_defect": 0.37}}}, "over_the_lowest_form_eV": {"r²SCAN": 0.17}}, {"form": "C", "B": {"height_A": 0.0, "neighbours_A": {"Si": [1.96, 1.96, 2.0, 2.01, 2.01]}, "next_atom_beyond_those_A": 3.42, "Voronoi_volume_A3": 12.2, "from_the_nearest_Si_site_A": 1.88}, "levels": {"r²SCAN": {"highest_filled": {"eV": -0.27, "share_near_the_defect": 0.15}, "lowest_empty": {"eV": 0.78, "share_near_the_defect": 0.29}}}, "over_the_lowest_form_eV": {"r²SCAN": 0.36}}, {"form": "D", "B": {"height_A": 1.79, "neighbours_A": {"Si": [1.88, 1.93, 1.96]}, "next_atom_beyond_those_A": 3.18, "Voronoi_volume_A3": 18.3, "from_the_nearest_Si_site_A": 1.16}, "host_atoms_well_off_their_sites": 1, "levels": {"r²SCAN": {"highest_filled": {"eV": -0.29, "share_near_the_defect": 0.01}, "lowest_empty": {"eV": 0.5, "share_near_the_defect": 0.4}}}, "over_the_lowest_form_eV": {"r²SCAN": 0.67}}], "main_hops": [{"hop": 1, "between_forms": ["B", "one that isn't listed"], "atoms_that_move_A": [["Si", 2.17], ["Si", 2.05]], "Si_at_the_top": {"height_A": 1.65, "neighbours_A": {"B": [1.87]}, "next_atom_beyond_those_A": 2.29, "Voronoi_volume_A3": 17.7, "moment_muB": 0.15}, "levels": {"r²SCAN": {"highest_filled": {"eV": -0.06, "share_near_the_defect": 0.6}, "lowest_empty": {"eV": 0.25, "share_near_the_defect": 0.65}, "cell_moment_muB": 0.72}}, "top_over_the_lowest_form_eV": {"r²SCAN": 1.21}}, {"hop": 2, "between_forms": ["C", "B"], "atoms_that_move_A": [["Si", 1.91], ["B", 1.84]], "B_at_the_top": {"height_A": 1.11, "neighbours_A": {"Si": [1.85, 1.92, 2.07]}, "next_atom_beyond_those_A": 2.86, "Voronoi_volume_A3": 16.9}, "levels": {"r²SCAN": {"highest_filled": {"eV": -0.29, "share_near_the_defect": 0.11}, "lowest_empty": {"eV": 0.45, "share_near_the_defect": 0.55}}, "HSE06": {"highest_filled": {"eV": -0.28, "share_near_the_defect": 0.09}, "lowest_empty": {"eV": 0.81, "share_near_the_defect": 0.55}}}, "top_over_its_two_ends_eV": {"r²SCAN": [0.91, 1.1]}, "top_over_the_lowest_form_eV": {"r²SCAN": 1.27}}, {"hop": 3, "between_forms": ["D", "one that isn't listed"], "atoms_that_move_A": [["B", 2.91], ["Si", 0.88]], "B_at_the_top": {"height_A": 2.55, "neighbours_A": {"Si": [1.89, 1.91, 2.03]}, "next_atom_beyond_those_A": 2.49, "Voronoi_volume_A3": 15.2}, "levels": {"r²SCAN": {"highest_filled": {"eV": -0.31, "share_near_the_defect": 0.01}, "lowest_empty": {"eV": 0.23, "share_near_the_defect": 0.57}}}, "top_over_the_lowest_form_eV": {"r²SCAN": 1.29}}, {"hop": 4, "between_forms": ["one that isn't listed", "one that isn't listed"], "atoms_that_move_A": [["B", 3.16], ["Si", 0.97], ["Si", 0.89]], "B_at_the_top": {"height_A": 2.52, "neighbours_A": {"Si": [2.02, 2.03, 2.07]}, "next_atom_beyond_those_A": 2.65, "Voronoi_volume_A3": 15.0}, "levels": {"r²SCAN": {"highest_filled": {"eV": -0.26, "share_near_the_defect": 0.17}, "lowest_empty": {"eV": 0.33, "share_near_the_defect": 0.58}}, "HSE06": {"highest_filled": {"eV": -0.24, "share_near_the_defect": 0.2}, "lowest_empty": {"eV": 0.67, "share_near_the_defect": 0.58}}}, "top_over_the_lowest_form_eV": {"r²SCAN": 1.32}}, {"hop": 5, "between_forms": ["D", "A"], "atoms_that_move_A": [["B", 2.08], ["Si", 1.96], ["Si", 0.83]], "B_at_the_top": {"height_A": 1.91, "neighbours_A": {"Si": [1.9, 1.92, 2.01, 2.43]}, "next_atom_beyond_those_A": 3.03, "Voronoi_volume_A3": 15.5}, "levels": {"r²SCAN": {"highest_filled": {"eV": -0.25, "share_near_the_defect": 0.21}, "lowest_empty": {"eV": 0.18, "share_near_the_defect": 0.58}}, "HSE06": {"highest_filled": {"eV": -0.26, "share_near_the_defect": 0.13}, "lowest_empty": {"eV": 0.49, "share_near_the_defect": 0.61}}}, "top_over_its_two_ends_eV": {"r²SCAN": [0.69, 1.35]}, "top_over_the_lowest_form_eV": {"r²SCAN": 1.35}}], "lowest_route_along_[1-10]": {"hops_in_a_repeat": 9, "repeat_A": {"[1-10]": 3.85, "[11-6]": 0.0}, "highest_hop": 2, "migration_barrier_eV": {"r²SCAN": 1.27, "HSE06": 1.37, "DD-PBE0": 1.35}}, "lowest_route_along_[11-6]": {"hops_in_a_repeat": 7, "repeat_A": {"[1-10]": 1.92, "[11-6]": 8.39}, "highest_hop": 5, "migration_barrier_eV": {"r²SCAN": 1.35, "HSE06": 1.49, "DD-PBE0": 1.44, "PBEsol": 1.56}}}], "result": {"in the perfect crystal": {"migration_barrier_eV": {"r²SCAN": 0.74, "HSE06": 0.76, "DD-PBE0": 0.82, "PBEsol": 1.13}}, "along [1-10]": {"migration_barrier_eV": {"r²SCAN": 1.27, "HSE06": 1.37, "DD-PBE0": 1.35}}, "along [11-6]": {"migration_barrier_eV": {"r²SCAN": 1.35, "HSE06": 1.49, "DD-PBE0": 1.44, "PBEsol": 1.56}}, "easiest_direction_less_the_perfect_crystal_eV": {"r²SCAN": 0.54, "HSE06": 0.61, "DD-PBE0": 0.53}, "log10_rates": {"about": "The common logarithm of (kT/h) exp(−E/kT), per second, with that migration barrier as E. The prefactor is assumed, and entropies and correlation are left out, so it may be off by a few powers of ten. It's for a defect that is already there.", "at_400_C": {"easiest direction": {"r²SCAN": 3.6, "HSE06": 2.9, "DD-PBE0": 3.0, "PBEsol": 1.5, "spread": 2.1}, "perfect crystal": {"r²SCAN": 7.6, "HSE06": 7.5, "DD-PBE0": 7.0, "PBEsol": 4.7, "spread": 2.9}}, "at_1000_C": {"easiest direction": {"r²SCAN": 8.4, "HSE06": 8.0, "DD-PBE0": 8.1, "PBEsol": 7.2, "spread": 1.2}, "perfect crystal": {"r²SCAN": 10.5, "HSE06": 10.4, "DD-PBE0": 10.2, "PBEsol": 9.0, "spread": 1.5}}}}, "structures": {"of": "B as an interstitial, or on a site beside an interstitial Si atom, at the boundary, relaxed in r²SCAN", "cell_A": [[5.7745, 8.3901, 0.0], [-5.7745, 8.3901, 0.0], [0.0, 0.0, 32.5489]], "boundary_at_z_A": 16.27, "symbols": "Si Si Si Si Si Si Si Si Si Si Si Si Si Si Si Si Si Si Si Si Si Si Si Si Si Si Si Si Si Si Si Si Si Si Si Si Si Si Si Si Si Si Si Si Si Si Si Si Si Si Si Si Si Si Si Si Si Si Si Si Si Si Si Si Si Si Si Si Si Si Si Si Si Si Si Si Si Si Si Si Si Si Si Si Si Si Si Si Si Si Si Si Si Si Si Si Si Si Si Si Si Si Si Si Si Si Si Si Si Si Si Si Si Si Si Si Si Si Si Si Si Si Si Si Si Si Si Si Si Si Si Si Si Si Si Si Si Si Si Si Si Si Si Si Si Si Si Si Si Si Si Si Si Si Si Si B", "lowest_form_A": [[1.92, 5.89, 0.0], [0.0, 4.56, 0.0], [1.92, 0.4, 1.19], [1.92, 7.52, 1.65], [1.92, 7.52, 30.9], [1.92, 0.4, 31.36], [0.0, 14.28, 0.0], [-1.92, 12.95, 0.0], [0.0, 8.79, 1.19], [0.0, 15.91, 1.65], [0.0, 15.91, 30.9], [0.0, 8.79, 31.36], [3.85, 14.28, 0.0], [1.92, 12.95, 0.0], [3.85, 8.79, 1.19], [3.85, 15.91, 1.65], [3.85, 15.91, 30.9], [3.85, 8.79, 31.36], [0.0, 3.56, 2.2], [1.92, 2.26, 2.6], [1.92, 6.59, 3.75], [0.0, 5.25, 3.9], [1.92, 1.36, 4.82], [-0.0, 0.04, 5.19], [0.0, 4.39, 6.1], [1.93, 3.08, 6.44], [1.93, 7.53, 7.36], [-0.0, 6.2, 7.63], [1.93, 2.21, 8.64], [0.0, 0.88, 8.92], [-0.0, 5.33, 9.83], [1.92, 4.01, 10.18], [1.91, 8.38, 11.08], [-0.0, 7.04, 11.46], [1.93, 3.15, 12.37], [-0.01, 1.8, 12.57], [-0.01, 6.14, 13.68], [1.96, 4.87, 14.1], [-0.15, 0.78, 14.64], [-0.0, 8.01, 15.09], [-0.02, 2.48, 16.23], [1.92, 3.8, 16.27], [-0.02, 8.0, 17.47], [0.04, 0.88, 17.9], [1.92, 4.82, 18.46], [0.0, 6.13, 18.87], [-0.01, 1.79, 20.02], [1.92, 3.13, 20.18], [0.0, 7.03, 21.09], [1.93, 8.34, 21.46], [1.92, 4.0, 22.37], [-0.0, 5.32, 22.71], [-0.0, 0.86, 23.62], [1.92, 2.19, 23.91], [0.0, 6.19, 24.91], [1.93, 7.52, 25.2], [1.92, 3.06, 26.11], [0.0, 4.38, 26.45], [0.0, 0.03, 27.36], [1.92, 1.35, 27.73], [0.0, 5.25, 28.64], [1.92, 6.58, 28.8], [1.92, 2.26, 29.95], [0.0, 3.56, 30.35], [-1.92, 11.95, 2.21], [0.0, 10.65, 2.6], [0.0, 14.98, 3.75], [-1.92, 13.65, 3.91], [0.0, 9.75, 4.82], [-1.92, 8.43, 5.18], [-1.92, 12.78, 6.12], [-0.0, 11.47, 6.44], [0.0, 15.92, 7.35], [-1.92, 14.59, 7.67], [-0.0, 10.6, 8.65], [-1.92, 9.26, 8.93], [-1.92, 13.72, 9.88], [0.01, 12.4, 10.2], [0.02, 16.78, 11.09], [-1.93, 15.48, 11.47], [-0.0, 11.55, 12.42], [-1.92, 10.21, 12.52], [-1.85, 14.7, 13.75], [0.01, 13.26, 14.12], [-1.97, 9.28, 14.61], [-3.39, 15.33, 15.69], [-1.93, 10.88, 16.27], [0.01, 12.21, 16.28], [-1.89, 16.4, 17.36], [-1.94, 9.27, 17.93], [0.01, 13.2, 18.47], [-1.92, 14.52, 18.82], [-1.93, 10.19, 20.03], [0.0, 11.51, 20.17], [-1.92, 15.42, 21.06], [0.0, 16.74, 21.46], [0.01, 12.39, 22.37], [-1.92, 13.7, 22.69], [-1.92, 9.25, 23.62], [0.0, 10.58, 23.91], [-1.92, 14.58, 24.9], [0.0, 15.91, 25.2], [0.0, 11.46, 26.11], [-1.92, 12.77, 26.44], [-1.92, 8.42, 27.36], [0.0, 9.74, 27.73], [-1.92, 13.64, 28.64], [0.0, 14.98, 28.8], [0.0, 10.65, 29.95], [-1.92, 11.95, 30.34], [1.92, 11.95, 2.2], [3.85, 10.65, 2.6], [3.85, 14.98, 3.75], [1.92, 13.64, 3.9], [3.85, 9.75, 4.82], [1.93, 8.43, 5.19], [1.92, 12.78, 6.1], [3.85, 11.47, 6.44], [3.85, 15.92, 7.35], [1.92, 14.59, 7.64], [3.85, 10.6, 8.64], [1.92, 9.27, 8.92], [1.92, 13.72, 9.84], [3.85, 12.41, 10.17], [3.85, 16.75, 11.09], [1.92, 15.43, 11.46], [3.86, 11.54, 12.37], [1.94, 10.19, 12.54], [1.94, 14.53, 13.68], [3.85, 13.22, 14.08], [2.06, 9.25, 14.64], [1.87, 16.38, 15.08], [1.95, 10.88, 16.28], [3.86, 12.24, 16.29], [1.94, 16.36, 17.45], [1.93, 9.25, 17.92], [3.86, 13.22, 18.49], [1.93, 14.51, 18.88], [1.94, 10.18, 20.02], [3.85, 11.53, 20.18], [1.93, 15.42, 21.09], [3.85, 16.74, 21.46], [3.85, 12.39, 22.38], [1.93, 13.7, 22.72], [1.93, 9.25, 23.62], [3.85, 10.58, 23.91], [1.92, 14.58, 24.92], [3.85, 15.91, 25.2], [3.85, 11.46, 26.11], [1.92, 12.77, 26.45], [1.93, 8.42, 27.36], [3.85, 9.74, 27.73], [1.92, 13.64, 28.65], [3.85, 14.98, 28.8], [3.85, 10.65, 29.95], [1.92, 11.95, 30.35], [-1.87, -0.31, 15.02]], "top_of_the_easiest_route_A": [[1.92, 5.89, 0.0], [0.0, 4.56, 0.0], [1.92, 0.4, 1.19], [1.92, 7.52, 1.65], [1.92, 7.52, 30.9], [1.92, 0.4, 31.36], [0.0, 14.28, 0.0], [-1.92, 12.95, 0.0], [0.0, 8.79, 1.19], [0.0, 15.91, 1.65], [0.0, 15.91, 30.9], [0.0, 8.79, 31.36], [3.85, 14.28, 0.0], [1.92, 12.95, 0.0], [3.85, 8.79, 1.19], [3.85, 15.91, 1.65], [3.85, 15.91, 30.9], [3.85, 8.79, 31.36], [-0.01, 3.57, 2.2], [1.92, 2.27, 2.6], [1.91, 6.6, 3.75], [-0.01, 5.26, 3.9], [1.91, 1.36, 4.81], [-0.01, 0.05, 5.18], [-0.02, 4.39, 6.1], [1.91, 3.08, 6.44], [1.89, 7.56, 7.34], [-0.03, 6.21, 7.63], [1.9, 2.21, 8.64], [-0.02, 0.88, 8.92], [-0.03, 5.33, 9.83], [1.9, 4.03, 10.17], [1.9, 8.36, 11.1], [-0.03, 7.05, 11.45], [1.91, 3.16, 12.37], [-0.01, 1.8, 12.53], [0.02, 6.13, 13.65], [1.94, 4.84, 14.1], [0.07, 0.9, 14.64], [-0.28, 7.88, 15.17], [0.06, 2.5, 16.3], [1.98, 3.85, 16.3], [0.01, 7.98, 17.51], [0.05, 0.88, 17.96], [1.97, 4.81, 18.51], [0.04, 6.1, 18.91], [0.05, 1.78, 20.06], [1.96, 3.12, 20.21], [0.04, 7.01, 21.11], [1.98, 8.31, 21.46], [1.96, 3.99, 22.41], [0.03, 5.3, 22.73], [0.03, 0.84, 23.64], [1.95, 2.17, 23.93], [0.02, 6.18, 24.93], [1.95, 7.5, 25.21], [1.95, 3.05, 26.12], [0.02, 4.36, 26.46], [0.02, 0.02, 27.38], [1.94, 1.34, 27.75], [0.01, 5.24, 28.65], [1.94, 6.58, 28.8], [1.93, 2.26, 29.95], [0.01, 3.56, 30.35], [-1.94, 11.96, 2.2], [-0.01, 10.66, 2.59], [-0.01, 14.98, 3.75], [-1.94, 13.65, 3.9], [-0.02, 9.76, 4.8], [-1.94, 8.44, 5.18], [-1.95, 12.79, 6.1], [-0.02, 11.47, 6.42], [-0.02, 15.93, 7.34], [-1.96, 14.62, 7.61], [-0.03, 10.6, 8.62], [-1.95, 9.26, 8.91], [-1.99, 13.77, 9.8], [-0.07, 12.46, 10.08], [-0.01, 16.76, 11.08], [-1.94, 15.45, 11.48], [-0.07, 11.6, 12.25], [-1.95, 10.2, 12.52], [-1.91, 14.53, 13.69], [0.01, 13.18, 14.03], [-2.07, 9.24, 14.62], [-1.68, 16.29, 15.21], [-1.92, 10.84, 16.27], [0.08, 12.08, 16.2], [-1.81, 16.29, 17.56], [-1.91, 9.25, 17.95], [0.08, 13.11, 18.45], [-1.84, 14.42, 18.92], [-1.9, 10.17, 20.05], [0.05, 11.47, 20.19], [-1.86, 15.37, 21.12], [0.04, 16.72, 21.48], [0.04, 12.36, 22.39], [-1.88, 13.67, 22.75], [-1.9, 9.23, 23.63], [0.03, 10.55, 23.92], [-1.89, 14.56, 24.94], [0.03, 15.9, 25.22], [0.02, 11.44, 26.11], [-1.9, 12.75, 26.46], [-1.91, 8.41, 27.37], [0.02, 9.73, 27.74], [-1.91, 13.63, 28.65], [0.01, 14.97, 28.81], [0.01, 10.65, 29.95], [-1.92, 11.95, 30.35], [1.92, 11.96, 2.2], [3.84, 10.66, 2.6], [3.84, 14.98, 3.75], [1.91, 13.65, 3.9], [3.83, 9.75, 4.81], [1.9, 8.45, 5.18], [1.91, 12.78, 6.1], [3.83, 11.47, 6.44], [3.83, 15.93, 7.34], [1.91, 14.6, 7.62], [3.83, 10.6, 8.64], [1.9, 9.28, 8.93], [1.9, 13.73, 9.82], [3.82, 12.4, 10.18], [3.82, 16.76, 11.07], [1.9, 15.43, 11.45], [3.86, 11.54, 12.39], [1.86, 10.31, 12.39], [1.91, 14.51, 13.66], [3.86, 13.24, 14.07], [1.04, 9.62, 14.42], [1.87, 16.34, 15.1], [2.12, 10.82, 16.33], [3.95, 12.27, 16.28], [1.95, 16.35, 17.47], [2.0, 9.14, 17.94], [3.89, 13.2, 18.51], [1.95, 14.48, 18.88], [1.98, 10.14, 20.02], [3.89, 11.5, 20.19], [1.96, 15.39, 21.1], [3.88, 16.71, 21.47], [3.88, 12.37, 22.39], [1.96, 13.68, 22.73], [1.96, 9.22, 23.62], [3.88, 10.56, 23.92], [1.95, 14.56, 24.93], [3.87, 15.9, 25.21], [3.87, 11.44, 26.12], [1.94, 12.75, 26.46], [1.94, 8.41, 27.37], [3.87, 9.73, 27.74], [1.94, 13.63, 28.65], [3.86, 14.97, 28.8], [3.86, 10.65, 29.95], [1.93, 11.95, 30.35], [2.68, 9.2, 15.16]]}, "run_times": ["search for forms and paths on the learned potential PET-MAD (157 atoms): 2,962 s on 16 vCPUs (Intel Xeon 6975P-C).", "r²SCAN relaxations of forms, paths and saddles in the DFT code, 68 runs (157 atoms): 14 to 244 s each on one H100.", "search for forms and paths on the learned potential PET-MAD, 21 runs (157 to 217 atoms): 5 to 6,831 s each on 8 vCPUs (AMD EPYC, AMD EPYC 9755, Intel Xeon).", "r²SCAN single point, with a search for lower electronic states, in the DFT code, 15 runs (156 to 217 atoms): 193 to 1,572 s each on 8 vCPUs (AMD EPYC, AMD EPYC 9755).", "HSE06 stresses of the perfect crystal, for its lattice, in the DFT code (2 atoms): 7 s on 16 vCPUs (AMD EPYC).", "HSE06 single point, with a search for lower electronic states, in the DFT code, 7 runs (157 to 217 atoms): 19 to 27 s each on one H100.", "r²SCAN electronic permittivity of the perfect crystal (2 atoms): 3 s on 16 vCPUs (AMD EPYC).", "DD-PBE0 stresses of the perfect crystal, for its lattice, in the DFT code (2 atoms): 12 s on 16 vCPUs (AMD EPYC).", "DD-PBE0 single point, with a search for lower electronic states, in the DFT code, 7 runs (156 to 217 atoms): 20 to 30 s each on one H100.", "PBEsol stresses of the perfect crystal, for its lattice, in the DFT code (2 atoms): 3 s on 16 vCPUs (AMD EPYC).", "PBEsol single point, with a search for lower electronic states, in the DFT code, 8 runs (156 to 217 atoms): 159 to 678 s each on 8 vCPUs (AMD EPYC, AMD EPYC 9755).", "HSE06 single point, with a search for lower electronic states, in the DFT code (156 atoms): 19 s on one H200.", "r²SCAN band edges of the perfect crystal (2 atoms): 3 s on 16 vCPUs (AMD EPYC).", "HSE06 band edges of the perfect crystal (2 atoms): 5 s on 16 vCPUs (AMD EPYC).", "DD-PBE0 band edges of the perfect crystal (2 atoms): 5 s on 16 vCPUs (AMD EPYC).", "PBEsol band edges of the perfect crystal (2 atoms): 3 s on 16 vCPUs (AMD EPYC).", "r²SCAN relaxations of forms, paths and saddles in the DFT code, 28 runs (217 atoms): 91 to 1,966 s each on 8 vCPUs (AMD EPYC, AMD EPYC 9755, Intel Xeon).", "DD-PBE0 single point, with a search for lower electronic states, in the DFT code (216 atoms): 28 s on one H200."]}